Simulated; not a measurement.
{"formula": "In3Al2F9", "space_group": "R-3c", "property": "band gap", "method": {"name": "HSE06, without phonons or spin–orbit coupling, but for the values that name the coupling", "program": "dft"}, "notes": ["HSE06's band edges were sought on its k-mesh, at points where the ground state's bands lie at or near their edges, and where its own levels pointed to a narrower gap. So a place that symmetry doesn't fix is usually taken from those bands, and is only rough.", "Coordinates of k are in the reciprocal axes of the conventional cell."], "values": {"band_gap_eV": 4.66, "gap_type": "indirect", "valence_top_at": "Γ", "conduction_bottom_at": "near k = (0, 0, 1)", "least_direct_gap_eV": 4.77, "least_direct_gap_at": "near k = (0, 0, 0.86)", "band_gap_with_spin_orbit_eV": 4.63}, "structure": {"cell": {"a": 10.413, "c": 14.195}, "sites": [["In", "18e", 0.3764, 0, 0.25], ["Al", "12c", 0, 0, 0.1564], ["F", "18e", 0.8693, 0, 0.25], ["F", "36f", 0.0105, 0.1516, 0.096]], "relaxed_in": "r²SCAN", "starting_structure": "a calculated one from the Alexandria database"}, "ground_state": {"method": "r²SCAN", "program": "dft", "energy_above_hull_meV_per_atom": 95, "band_gap_eV": 4.07, "magnetic_order": "none"}, "notes_on_the_results": {"notes": ["The gap with spin–orbit coupling is HSE06's, less the 0.03 eV that the coupling takes from the gap in r²SCAN on this structure."], "on_the_method": {"known_error": "In our tests on ten ionic halides to which it gave 4 to 6 eV, HSE06 was 1.1 to 2.6 eV narrower than the measured band gap."}}, "run_times": {"this_property": ["HSE06 single point with band energies (28 atoms, 3×3×3 k-mesh, bands at 5 k-points): 42 s on 16 vCPUs (AMD EPYC).", "r²SCAN+SOC single point with band energies (28 atoms, 3×3×3 k-mesh, with a search for the band edges over many further k-points): 14 s on 16 vCPUs (AMD EPYC).", "Together these used 15 vCPU-minutes.", "Of these, the runs added for a study of the band edges with spin–orbit coupling (methods run: r²SCAN+SOC) used 3.7 vCPU-minutes.", "A calculation may also rest on runs that weren't added for it."]}}